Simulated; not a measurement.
{"formula": "NaAg2LuF8", "space_group": "I422", "property": "a calculation that gave no result", "of": {"calculation": "magnetocrystalline anisotropy", "settings": {"functional": "r2SCAN", "self-consistent": false}}, "method": {"name": "magnetocrystalline anisotropy, for the crystal as relaxed in r²SCAN", "program": "dft"}, "notes": ["The remaining notes are on the crystal's structure and ground state.", "r²SCAN can choose the wrong magnetic order, or give one to a crystal that really has none."], "caution": "The crystal's structure or ground state is in some doubt; see the notes after the results.", "structure": {"cell": {"a": 5.436, "c": 10.759}, "sites": [["Na", "2a", 0, 0, 0], ["Ag", "4d", 0, 0.5, 0.25], ["Lu", "2b", 0, 0, 0.5], ["F", "16k", 0.1832, 0.2908, 0.6147]], "relaxed_in": "r²SCAN", "starting_structure": "a calculated one, made by putting other elements into a structure from the Materials Project or the Crystallography Open Database and relaxing it with the learned potential PET-OMat"}, "ground_state": {"method": "r²SCAN", "program": "dft", "energy_above_hull_meV_per_atom": 1, "magnetic_order": "antiferromagnetic"}, "notes_on_the_results": {"notes": ["The anisotropy is not settled, since the spins' response to spin–orbit coupling could not be solved in second variation. Self-consistent runs, which don't need that response, weren't made.", "The remaining notes are on the crystal's structure and ground state.", "Without a U, the gap in r²SCAN of a compound with moments on an open d shell can be several times too narrow."]}, "run_times": {"this_calculation": ["r²SCAN single point with force-theorem magnetic anisotropy, stopped by an error (24 atoms, 75 k-points, spin-polarised): 31 s on 16 vCPUs (AMD EPYC).", "r²SCAN single point (24 atoms, 75 k-points, spin-polarised): 76 s on 4 vCPUs (Intel Xeon).", "pymatgen, Ewald sums of magnetic dipoles: 1 s on 4 vCPUs (AMD EPYC).", "Together these used 13 vCPU-minutes."]}}